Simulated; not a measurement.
{"formula": "Ga2GeS", "space_group": "I-42d", "property": "Seebeck coefficient against doping and temperature", "of": {"carriers": "electrons"}, "method": {"name": "Boltzmann equation at a constant relaxation time, on r²SCAN's bands with spin–orbit coupling", "program": "The DFT code and BoltzTraP2 26.3.1"}, "notes": ["BoltzTraP2 interpolated the bands from 294 k-points that symmetry leaves distinct, and misses further points near the edges by about 2 meV.", "Each mass is that of one parabolic band with as many electrons and the same conductivity or Seebeck coefficient.", "The values without an axis are for grains of all orientations side by side.", "While one sign of carrier conducts, the coefficient depends on how the relaxation time changes with energy, and not on its length. The second set of values has scattering in proportion to the density of states, which in doped crystals missed measurements by more, nearly always falling short, and sometimes had the wrong sign.", "Doping only moves the Fermi level in the static crystal's bands, which is crude at 10²¹ per cm³. Phonon drag and polarons are left out, and whether the crystal can be so doped or so heated isn't calculated.", "The remaining notes are on the crystal's structure and ground state.", "The gap in r²SCAN is typically 20 to 30% too narrow, by our tests."], "caution": "Some of these results are doubtful; see the notes after them.", "values": {"net_doping_per_cm3": [1e+18, 1e+19, 1e+20, 1e+21], "seebeck_coefficient_microvolt_per_K": {"300 K": [-192, -62, -77, null], "600 K": [-292, -143, -132, null], "900 K": [-409, -249, -183, null]}, "seebeck_coefficient_with_scattering_by_density_of_states_microvolt_per_K": {"300 K": [-142, -28, 44, null], "600 K": [-222, -60, 48, null], "900 K": [-287, -109, 19, null]}, "seebeck_coefficient_by_axis_microvolt_per_K": {"a": {"300 K": [-192, -62, -76, null], "600 K": [-292, -142, -132, null], "900 K": [-407, -247, -183, null]}, "c": {"300 K": [-191, -62, -79, null], "600 K": [-294, -146, -134, null], "900 K": [-413, -254, -183, null]}}, "conductivity_over_relaxation_time_1e18_per_ohm_m_s": {"300 K": [0.29, 2.4, 14, null], "600 K": [0.26, 2.2, 14, null], "900 K": [0.2, 1.8, 13, null]}, "conductivity_over_relaxation_time_by_axis_1e18_per_ohm_m_s": {"a": {"300 K": [0.28, 2.4, 13, null], "600 K": [0.25, 2.1, 13, null], "900 K": [0.2, 1.7, 12, null]}, "c": {"300 K": [0.3, 2.6, 16, null], "600 K": [0.27, 2.3, 15, null], "900 K": [0.22, 1.9, 14, null]}}, "undoped_seebeck_coefficient_microvolt_per_K": {"900 K": -491}, "undoped_seebeck_coefficient_with_scattering_by_density_of_states_microvolt_per_K": {"900 K": -587}, "undoped_seebeck_coefficient_by_axis_microvolt_per_K": {"a": {"900 K": -488}, "c": {"900 K": -495}}, "undoped_conductivity_over_relaxation_time_1e18_per_ohm_m_s": {"900 K": 0.0068}, "undoped_conductivity_over_relaxation_time_by_axis_1e18_per_ohm_m_s": {"a": {"900 K": 0.0066}, "c": {"900 K": 0.0073}}, "undoped_carriers_of_each_sign_per_cm3": {"900 K": 2.9e+16}, "fermi_level_above_the_conduction_band_bottom_eV": {"300 K": [0.02, 0.17, 0.4, null], "600 K": [-0.03, 0.14, 0.36, null], "900 K": [-0.13, 0.07, 0.31, null]}, "conductivity_mass_in_electron_masses": {"300 K": [0.097, 0.12, 0.2, null], "600 K": [0.11, 0.13, 0.21, null], "900 K": [0.14, 0.16, 0.22, null]}, "seebeck_mass_in_electron_masses": {"300 K": [0.089, 0.098, 0.57, null], "600 K": [0.1, 0.13, 0.55, null], "900 K": [0.17, 0.23, 0.59, null]}, "highest_power_factor_over_relaxation_time_1e10_W_per_m_K2_s": {"300 K": 10, "600 K": 37, "900 K": 73}, "doping_at_that_power_factor_per_cm3": {"300 K": 2e+20, "600 K": 4e+20, "900 K": 4e+20}, "seebeck_coefficient_at_that_power_factor_microvolt_per_K": {"300 K": -59, "600 K": -97, "900 K": -128}, "with_a_coefficient_of_at_least_100_microvolt_per_K": {"highest_power_factor_over_relaxation_time_1e10_W_per_m_K2_s": {"300 K": 1.2, "600 K": 37}, "doping_at_that_power_factor_per_cm3": {"300 K": 2e+18, "600 K": 3e+20}, "seebeck_coefficient_at_that_power_factor_microvolt_per_K": {"300 K": -135, "600 K": -101}}, "gap_of_these_bands_eV": 1.16}, "structure": {"cell": {"a": 5.582, "c": 11.331}, "sites": [["Ga", "8d", 0.2438, 0.25, 0.125], ["Ge", "4a", 0, 0, 0], ["S", "4b", 0, 0, 0.5]], "relaxed_in": "r²SCAN", "starting_structure": "a calculated one from the Alexandria database"}, "ground_state": {"method": "r²SCAN", "program": "dft", "energy_above_hull_meV_per_atom": 11, "magnetic_order": "none"}, "notes_on_the_results": {"notes": ["The bands have a gap of 1.16 eV, against a gap of 1.18 eV without spin–orbit coupling.", "Within 0.3 eV of their bottom, the conduction bands have minima at Γ (one valley).", "The undoped values hang on the gap, and the coefficient above all on the assumption that electrons and holes have the same relaxation time. At 900 K they hold only for a perfect crystal, since a real one's defects can outnumber so few carriers. At 300 and 600 K the gap is too wide for the sums to give them.", "A null Seebeck coefficient at one doping is where the Fermi level would lie over 0.5 eV beyond the gap, which wasn't calculated.", "The highest power factor is sought among the dopings of 10¹⁷ to 10²¹ per cm³ that give the coefficient the carriers' own sign, and leave the Fermi level within 0.5 eV of the gap. At 600 and 900 K it is still rising at one of those limits. At 300 and 600 K its coefficient is under 100 μV/K in size, so the carriers' own conduction of heat would leave a poor thermoelectric."], "on_the_method": {"known_error": "In our only tests with gaps over 1 eV in r²SCAN, on three oxides and TiCoSb, whose gaps reach 2.2 eV, it fell short of all 14 measured coefficients, typically by a third."}}, "run_times": {"this_property": ["r²SCAN+SOC single point with band energies, 4 runs (8 atoms, 75 k-points): from 12 s (bands at 30 k-points) to 51 s (bands at 166 k-points) on 16 vCPUs (AMD EPYC), summing to 1.8 min.", "BoltzTraP2, band interpolation and Boltzmann transport (8 atoms, 14 bands, 294 irreducible k-points): 14 s on 4 vCPUs (AMD EPYC).", "BoltzTraP2, band interpolation and search for valleys (8 atoms, 14 bands, 294 irreducible k-points): 12 s on 4 vCPUs (AMD EPYC).", "Together these used 30 vCPU-minutes."]}}